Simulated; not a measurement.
{"material": "PtSi on ZnS(110)", "family": "semiconductors under one contact", "design": {"semiconductor": "ZnS", "face": "(110)", "contact": "PtSi"}, "name": "PtSi on ZnS(110)", "semiconductor": "ZnS", "semiconductor_face": "(110)", "contact": "PtSi", "contact_structure": "MnP type", "contact_space_group": "Pnma", "spin": "none, so any magnetic order is left out", "terminating_element": null, "segregated_element": null, "method": "Periodic cells of alternating semiconductor and contact, each with two interfaces and its own orientation of the contact, which takes the strain. The learned potential PET-MAD chose each cell's endings and arrangement. Our DFT code then relaxed all but the semiconductor's middle in r²SCAN (PAW, 480 eV). A barrier joins r²SCAN's Fermi level to the bulk's HSE06 band edges through the electrostatic potential in that middle, with spin–orbit coupling in the valence edge. It and the interface energy are means of the cell's two interfaces. The interface energy is against the bulk semiconductor and the strained contact, whose strain energy is the learned potential's, at the chemical potentials given, and against the pure element for any added atoms. A relaxation has settled once its forces are under 0.12 eV/Å and the next step promises under 0.03 eV, or once they are under 0.35 eV/Å and two steps have gained under 0.03 eV.", "check_against_measurements": {"summary": "The calculated electron barriers were compared with 84 published values, for cleanly laid metals and a few silicides on 16 semiconductors, and their difference between two semiconductors under one contact was 0.42 eV off (root mean square), or 0.38 eV without two partly finished cases. Diamond, SiC, GaN and ZnO were then set aside, as their barriers had been 0.6 to 1.2 eV off in separate checks of changing the contact, and on the other eleven it was 0.30 eV off, against 0.58 eV for predicting none, with barriers that were 0.16 eV too low on average, and nearly 0.4 eV on ZnS, ZnTe and CdTe. The difference between two contacts on one III–V crystal was worse than predicting none, and so was that between two nitrides or other such compounds on Si or Ge. On Ge, counting a later comparison, six of the seven contacts that were calculated under 0.35 eV measure 0.49 to 0.60. The ordered alloys, InAs, GaSb, AlSb, AlP, BP, BAs, BeTe, CdSe, the polar faces of CdS, compound contacts on any of these but Si and Ge, hole barriers, interface energies and the effect of changing the face are unchecked.", "properties": {"electron barrier": {"bar": "missed, with an error in a change of 0.42 eV, against a bar of 0.40 and 1.50 for predicting no change, once two partly finished cases are counted", "least_change_taken_as_resolved": "0.45 eV"}}, "failed": {"a barrier's change between two contacts on one III–V crystal": "an error in a change of 0.22 eV, against a bar of 0.40 and 0.17 for predicting no change", "a barrier's change between two nitrides or other such compounds on Si or Ge": "an error in a change of 0.36 eV, against a bar of 0.40 and 0.26 for predicting no change"}}, "notes": ["every interface is clean and at 0 K; the search lets the outer 3 to 4 Å of each crystal mix, which for a reactive metal can take up most or all of the contact, as that may be only 11 Å thick", "the search is short and can miss the lowest arrangement, and the barriers have no image lowering or band bending", "the k-mesh is shifted to leave out the zone's centre, so states at a band's very edge aren't sampled; a negative barrier means that the Fermi level lies in the band, and its size is rough", "VASP supplied the band edges' small steps from the k-mesh to the true extrema, and the spin–orbit shift"], "electron_barrier_eV": 1.71, "hole_barrier_eV": 1.64, "hse06_band_gap_eV": 3.36, "interface_energy_J_per_m2": 0.97, "values_are": "means over the cells", "cells_without_a_result": 0, "barrier_standard_error_eV": 0.1, "barrier_standard_error_is": "from the 0.14 eV by which such a contact's cells usually scatter", "chemical_potentials_against_the_elements_eV": {"Zn": -0.98, "S": -0.98, "Pt": -0.69, "Si": -0.69}, "cells": [{"contact_face": "(001)", "contact_strains_percent": [5.5, -4.0], "area_angstrom2": 41.1, "formula": "Pt20S26Si20Zn26", "electron_barrier_eV": 1.8, "hole_barrier_eV": 1.56, "interface_energy_J_per_m2": 0.65, "k_mesh": [4, 4, 1], "largest_force_eV_per_angstrom": 0.05, "relaxation_settled": true, "thickest_mixed_layer_angstrom": 0.0, "contact_atoms": 40, "contact_atoms_over_3.6_angstrom_from_the_semiconductors": 28, "structure_from_the_learned_potential": {"lattice_angstrom": [[3.81, 5.388, 0.0], [-3.81, 5.388, 0.0], [0.006, -2.724, 40.149]], "species": ["Si", "Si", "Si", "Si", "Pt", "Pt", "Pt", "Pt", "Si", "Si", "Zn", "Zn", "S", "S", "S", "S", "Zn", "Zn", "Zn", "Zn", "S", "S", "S", "S", "Zn", "Zn", "S", "S", "Zn", "Zn", "S", "S", "Zn", "Zn", "S", "S", "Zn", "Zn", "S", "S", "Zn", "Zn", "S", "S", "Zn", "Zn", "S", "S", "Zn", "Zn", "S", "S", "Zn", "Zn", "Zn", "Zn", "S", "S", "S", "S", "Zn", "Zn", "Si", "Si", "Pt", "Pt", "Pt", "Pt", "Si", "Si", "Si", "Si", "Pt", "Pt", "Pt", "Pt", "Si", "Si", "Si", "Si", "Pt", "Pt", "Pt", "Pt", "Si", "Si", "Si", "Si", "Pt", "Pt", "Pt", "Pt"], "cartesian_positions_angstrom": [[-1.901, 5.586, -16.152], [1.909, 5.586, -16.152], [0.002, 7.691, -14.943], [0.002, 2.303, -14.943], [1.907, 3.878, -14.462], [-1.903, 3.878, -14.462], [-1.902, 6.527, -13.861], [1.908, 6.527, -13.861], [0.004, 10.452, -13.208], [0.004, 5.064, -13.208], [1.904, 7.912, -11.711], [-1.906, 7.912, -11.711], [0.0, 3.968, -11.299], [0.0, 9.356, -11.299], [1.906, 6.756, -9.584], [-1.904, 6.756, -9.584], [0.002, 5.439, -9.458], [0.002, 10.827, -9.458], [1.904, 8.083, -7.654], [-1.906, 8.083, -7.654], [-0.0, 4.043, -7.61], [-0.0, 9.431, -7.61], [-1.905, 6.744, -5.73], [1.905, 6.744, -5.73], [-3.809, 5.394, -5.706], [0.001, 5.394, -5.706], [0.0, 9.429, -3.81], [0.0, 4.041, -3.81], [1.905, 2.694, -3.81], [1.905, 8.082, -3.81], [-1.905, 6.735, -1.905], [1.905, 6.735, -1.905], [0.0, 0.0, -1.905], [0.0, 5.388, -1.905], [0.0, 9.429, 0.0], [0.0, 4.041, 0.0], [-1.905, 8.082, 0.0], [-1.905, 2.694, 0.0], [-1.905, 6.735, 1.905], [1.905, 6.735, 1.905], [-3.81, 5.388, 1.905], [0.0, 5.388, 1.905], [0.0, 9.429, 3.81], [0.0, 4.041, 3.81], [1.905, 2.694, 3.81], [-1.905, 2.694, 3.81], [-1.904, 6.743, 5.728], [1.906, 6.743, 5.728], [-3.809, 5.393, 5.708], [0.001, 5.393, 5.708], [0.0, 9.426, 7.607], [0.0, 4.038, 7.607], [1.905, 8.078, 7.653], [-1.905, 8.078, 7.653], [0.002, 5.43, 9.457], [0.002, 10.819, 9.457], [1.906, 6.747, 9.58], [-1.903, 6.747, 9.58], [0.002, 3.952, 11.291], [0.002, 9.34, 11.291], [1.908, 7.896, 11.707], [-1.902, 7.896, 11.706], [0.003, 5.04, 13.203], [0.003, 10.428, 13.203], [1.909, 6.506, 13.85], [-1.9, 6.506, 13.85], [1.899, 3.855, 14.456], [-1.911, 3.855, 14.456], [0.001, 2.28, 14.934], [0.001, 7.668, 14.934], [1.905, 5.566, 16.144], [-1.905, 5.566, 16.144], [-0.006, 3.868, 16.836], [-0.006, 9.256, 16.836], [-0.001, 1.176, 17.377], [-0.001, 6.564, 17.377], [1.902, 2.856, 18.025], [-1.907, 2.856, 18.025], [0.01, 10.259, 19.129], [0.01, 4.871, 19.129], [-1.907, 6.554, 19.779], [1.903, 6.554, 19.779], [-1.891, 3.86, 20.362], [1.919, 3.86, 20.362], [0.005, 2.175, 21.013], [0.005, 7.563, 21.013], [-1.895, 5.548, 22.117], [1.914, 5.548, 22.117], [0.009, 3.868, 22.762], [0.009, 9.256, 22.762], [0.008, 1.171, 23.305], [0.008, 6.559, 23.305]]}, "structure_relaxed_in_r2scan": {"lattice_angstrom": [[3.81, 5.388, 0.0], [-3.81, 5.388, 0.0], [-0.07, -2.7, 40.163]], "species": ["Si", "Si", "Si", "Si", "Pt", "Pt", "Pt", "Pt", "Si", "Si", "Zn", "Zn", "S", "S", "S", "S", "Zn", "Zn", "Zn", "Zn", "S", "S", "S", "S", "Zn", "Zn", "S", "S", "Zn", "Zn", "S", "S", "Zn", "Zn", "S", "S", "Zn", "Zn", "S", "S", "Zn", "Zn", "S", "S", "Zn", "Zn", "S", "S", "Zn", "Zn", "S", "S", "Zn", "Zn", "Zn", "Zn", "S", "S", "S", "S", "Zn", "Zn", "Si", "Si", "Pt", "Pt", "Pt", "Pt", "Si", "Si", "Si", "Si", "Pt", "Pt", "Pt", "Pt", "Si", "Si", "Si", "Si", "Pt", "Pt", "Pt", "Pt", "Si", "Si", "Si", "Si", "Pt", "Pt", "Pt", "Pt"], "cartesian_positions_angstrom": [[-1.716, 5.652, -16.158], [2.094, 5.652, -16.158], [-0.012, 7.671, -14.965], [-0.012, 2.283, -14.965], [1.825, 3.904, -14.53], [-1.985, 3.904, -14.53], [-1.872, 6.547, -13.844], [1.938, 6.547, -13.844], [0.035, 10.465, -13.192], [0.035, 5.077, -13.192], [1.887, 7.858, -11.679], [-1.923, 7.858, -11.679], [-0.012, 3.957, -11.308], [-0.012, 9.345, -11.308], [1.895, 6.745, -9.553], [-1.914, 6.745, -9.553], [-0.01, 5.424, -9.466], [-0.01, 10.812, -9.466], [1.898, 8.081, -7.642], [-1.912, 8.081, -7.642], [-0.006, 4.039, -7.605], [-0.006, 9.427, -7.605], [-1.908, 6.741, -5.723], [1.902, 6.741, -5.723], [-3.813, 5.392, -5.707], [-0.003, 5.392, -5.707], [0.0, 9.429, -3.81], [0.0, 4.041, -3.81], [1.905, 2.694, -3.81], [1.905, 8.082, -3.81], [-1.905, 6.735, -1.905], [1.905, 6.735, -1.905], [0.0, 0.0, -1.905], [0.0, 5.388, -1.905], [0.0, 9.429, 0.0], [0.0, 4.041, 0.0], [-1.905, 8.082, 0.0], [-1.905, 2.694, 0.0], [-1.905, 6.735, 1.905], [1.905, 6.735, 1.905], [-3.81, 5.388, 1.905], [0.0, 5.388, 1.905], [0.0, 9.429, 3.81], [0.0, 4.041, 3.81], [1.905, 2.694, 3.81], [-1.905, 2.694, 3.81], [-1.897, 6.74, 5.722], [1.913, 6.74, 5.722], [-3.802, 5.392, 5.707], [0.008, 5.392, 5.707], [0.016, 9.425, 7.604], [0.016, 4.037, 7.604], [1.921, 8.079, 7.642], [-1.889, 8.079, 7.642], [0.024, 5.422, 9.464], [0.024, 10.81, 9.464], [1.929, 6.742, 9.553], [-1.881, 6.742, 9.553], [0.033, 3.954, 11.307], [0.033, 9.342, 11.307], [1.942, 7.856, 11.678], [-1.867, 7.855, 11.678], [-0.01, 5.071, 13.191], [-0.01, 10.459, 13.191], [1.895, 6.543, 13.843], [-1.914, 6.543, 13.843], [2.01, 3.9, 14.528], [-1.8, 3.9, 14.528], [0.035, 2.278, 14.965], [0.035, 7.666, 14.965], [1.744, 5.647, 16.157], [-2.066, 5.647, 16.157], [0.162, 3.838, 16.863], [0.162, 9.226, 16.863], [-0.256, 1.138, 17.454], [-0.256, 6.526, 17.454], [1.977, 2.917, 18.068], [-1.833, 2.917, 18.068], [0.059, 10.214, 19.123], [0.059, 4.826, 19.123], [-2.122, 6.583, 19.758], [1.688, 6.583, 19.758], [-1.729, 3.889, 20.403], [2.081, 3.889, 20.403], [-0.1, 2.132, 21.04], [-0.1, 7.52, 21.04], [-2.019, 5.61, 22.093], [1.791, 5.61, 22.093], [0.215, 3.832, 22.708], [0.215, 9.22, 22.708], [-0.204, 1.143, 23.299], [-0.204, 6.531, 23.299]]}}, {"contact_face": "(001)", "contact_strains_percent": [4.0, -2.7], "area_angstrom2": 102.6, "formula": "Pt51S65Si44Zn65", "electron_barrier_eV": 1.63, "hole_barrier_eV": 1.73, "interface_energy_J_per_m2": 1.29, "k_mesh": [4, 2, 1], "largest_force_eV_per_angstrom": 0.042, "relaxation_settled": true, "thickest_mixed_layer_angstrom": 0.0, "contact_atoms": 95, "contact_atoms_over_3.6_angstrom_from_the_semiconductors": 64, "structure_from_the_learned_potential": {"lattice_angstrom": [[3.81, 5.388, 0.0], [-11.43, 10.776, 0.0], [1.564, -5.489, 39.422]], "species": ["Si", "Si", "Si", "Si", "Si", "Si", "Si", "Si", "Si", "Si", "Pt", "Pt", "Pt", "Pt", "Pt", "Pt", "Pt", "Pt", "Pt", "Pt", "Si", "Si", "Si", "Pt", "Zn", "Zn", "Zn", "S", "S", "Zn", "Zn", "S", "S", "S", "S", "S", "Zn", "S", "Zn", "S", "S", "Zn", "Zn", "Zn", "Zn", "Zn", "Zn", "Zn", "Zn", "S", "S", "S", "S", "S", "S", "S", "S", "S", "S", "Zn", "Zn", "Zn", "Zn", "Zn", "S", "S", "S", "S", "S", "Zn", "Zn", "Zn", "Zn", "Zn", "S", "S", "S", "S", "S", "Zn", "Zn", "Zn", "Zn", "Zn", "S", "S", "S", "S", "S", "Zn", "Zn", "Zn", "Zn", "Zn", "S", "S", "S", "S", "S", "Zn", "Zn", "Zn", "Zn", "Zn", "S", "S", "S", "S", "S", "Zn", "Zn", "Zn", "Zn", "Zn", "S", "S", "S", "S", "S", "Zn", "Zn", "Zn", "Zn", "Zn", "S", "S", "S", "S", "Zn", "S", "Zn", "Zn", "Zn", "Zn", "Zn", "Zn", "Zn", "S", "Zn", "S", "Zn", "S", "S", "S", "S", "Zn", "S", "S", "S", "Zn", "Zn", "S", "Zn", "Zn", "Si", "Pt", "Pt", "Pt", "Pt", "Pt", "Pt", "Pt", "Pt", "Pt", "Pt", "Si", "Si", "Si", "Si", "Si", "Si", "Si", "Si", "Si", "Si", "Pt", "Pt", "Pt", "Pt", "Pt", "Pt", "Pt", "Pt", "Pt", "Pt", "Si", "Si", "Si", "Si", "Si", "Si", "Si", "Si", "Si", "Si", "Pt", "Pt", "Pt", "Pt", "Pt", "Pt", "Pt", "Pt", "Pt", "Pt", "Si", "Si", "Si", "Si", "Si", "Si", "Si", "Si", "Si", "Si", "Pt", "Pt", "Pt", "Pt", "Pt", "Pt", "Pt", "Pt", "Pt", "Pt"], "cartesian_positions_angstrom": [[-2.432, 8.467, -16.093], [-3.988, 11.802, -15.953], [0.546, 1.959, -15.872], [-9.162, 9.601, -15.881], [-0.683, 5.227, -15.864], [-4.923, 5.482, -15.066], [-7.973, 11.968, -14.99], [-6.531, 8.854, -14.879], [0.38, 7.586, -14.897], [1.996, 4.31, -14.743], [-2.54, 4.556, -14.621], [-7.01, 14.131, -14.436], [-4.21, 7.96, -14.492], [-1.098, 1.279, -14.171], [-5.628, 11.372, -14.185], [-1.531, 8.775, -13.917], [-6.671, 6.611, -13.848], [-9.751, 12.874, -13.756], [-8.225, 10.054, -13.705], [0.121, 5.577, -13.625], [-2.154, 6.534, -13.255], [-3.96, 9.956, -13.203], [-10.805, 10.728, -13.089], [-4.283, 5.776, -12.7], [-5.636, 13.035, -12.089], [-1.692, 2.54, -11.916], [-5.738, 7.686, -11.526], [0.05, 4.2, -11.553], [-7.643, 9.139, -11.493], [-9.424, 13.72, -11.33], [-1.859, 8.072, -11.257], [-7.411, 14.944, -11.255], [-3.724, 3.982, -11.267], [-3.922, 9.28, -11.136], [-5.806, 12.098, -9.753], [1.94, 6.843, -9.696], [-7.629, 10.647, -9.67], [-9.428, 12.197, -9.568], [0.072, 5.438, -9.554], [-5.747, 6.646, -9.422], [-1.884, 6.705, -9.42], [-11.393, 10.956, -9.42], [-3.916, 10.844, -9.394], [-3.799, 5.374, -9.399], [-5.754, 13.426, -7.78], [-1.87, 2.701, -7.692], [-9.472, 13.501, -7.618], [-5.756, 8.079, -7.59], [-1.911, 8.101, -7.552], [-7.662, 9.409, -7.678], [0.042, 4.06, -7.666], [-7.592, 14.87, -7.623], [-3.845, 9.414, -7.566], [-3.794, 4.01, -7.54], [-5.738, 12.147, -5.781], [-1.896, 6.719, -5.687], [-5.732, 6.728, -5.693], [-9.508, 12.137, -5.724], [1.924, 6.75, -5.753], [-7.622, 10.756, -5.75], [-3.812, 5.402, -5.683], [-3.845, 10.793, -5.693], [0.018, 0.015, -5.698], [0.026, 5.383, -5.73], [-7.62, 9.429, -3.81], [-3.81, 4.041, -3.81], [-3.81, 9.429, -3.81], [-7.62, 14.817, -3.81], [0.0, 4.041, -3.81], [-5.715, 13.47, -3.81], [-1.905, 8.082, -3.81], [-5.715, 8.082, -3.81], [1.905, 2.694, -3.81], [-1.905, 2.694, -3.81], [-5.715, 12.123, -1.905], [-1.905, 6.735, -1.905], [-5.715, 6.735, -1.905], [-9.525, 12.123, -1.905], [1.905, 6.735, -1.905], [-7.62, 10.776, -1.905], [-3.81, 5.388, -1.905], [-3.81, 10.776, -1.905], [0.0, 0.0, -1.905], [0.0, 5.388, -1.905], [-7.62, 9.429, 0.0], [-3.81, 4.041, 0.0], [-3.81, 9.429, 0.0], [-7.62, 14.817, 0.0], [0.0, 4.041, 0.0], [-5.715, 13.47, 0.0], [-1.905, 8.082, 0.0], [-5.715, 8.082, 0.0], [1.905, 2.694, 0.0], [-1.905, 2.694, 0.0], [-5.715, 12.123, 1.905], [-1.905, 6.735, 1.905], [-5.715, 6.735, 1.905], [-9.525, 12.123, 1.905], [1.905, 6.735, 1.905], [-7.62, 10.776, 1.905], [-3.81, 5.388, 1.905], [-3.81, 10.776, 1.905], [0.0, 0.0, 1.905], [0.0, 5.388, 1.905], [-7.62, 9.429, 3.81], [-3.81, 4.041, 3.81], [-3.81, 9.429, 3.81], [-7.62, 14.817, 3.81], [0.0, 4.041, 3.81], [-5.715, 13.47, 3.81], [-1.905, 8.082, 3.81], [-5.715, 8.082, 3.81], [1.905, 2.694, 3.81], [-1.905, 2.694, 3.81], [-5.704, 12.138, 5.741], [-1.915, 6.75, 5.716], [-5.741, 6.76, 5.773], [-9.517, 12.111, 5.748], [1.923, 6.724, 5.672], [-7.604, 10.767, 5.751], [-3.835, 5.419, 5.692], [-3.82, 10.768, 5.736], [0.02, -0.021, 5.718], [0.002, 5.426, 5.647], [0.041, 4.029, 7.484], [-7.618, 14.758, 7.591], [-3.821, 4.053, 7.575], [-3.854, 9.411, 7.655], [-1.889, 2.754, 7.502], [-7.601, 9.486, 7.726], [-1.929, 8.114, 7.618], [-5.668, 13.474, 7.671], [-5.767, 8.062, 7.752], [-9.515, 13.399, 7.724], [-0.011, 5.552, 9.196], [-7.616, 16.107, 9.47], [-3.853, 5.427, 9.448], [1.96, 6.759, 9.37], [-3.812, 10.727, 9.559], [-1.934, 6.755, 9.508], [-7.545, 10.861, 9.65], [-5.616, 12.2, 9.639], [-9.559, 12.066, 9.679], [-5.758, 6.708, 9.71], [0.12, 4.098, 10.965], [-1.841, 2.897, 11.075], [-7.732, 14.607, 11.23], [-3.829, 4.034, 11.323], [-3.64, 9.327, 11.521], [-5.604, 13.659, 11.543], [-1.786, 7.79, 11.643], [-7.491, 9.84, 11.772], [-9.561, 12.956, 11.959], [-6.286, 6.54, 12.115], [0.356, 5.25, 12.791], [-5.476, 8.757, 13.168], [-7.207, 11.882, 13.256], [-3.952, 5.51, 13.264], [2.815, 4.526, 13.378], [1.376, 7.405, 13.432], [-1.365, 6.526, 13.853], [-2.984, 10.062, 13.816], [-4.596, 13.004, 13.846], [-9.893, 11.106, 13.926], [0.216, 3.264, 14.124], [-6.834, 13.992, 14.399], [-2.209, 4.228, 14.424], [-5.322, 10.834, 14.381], [-3.829, 7.564, 14.405], [-0.686, 1.058, 14.653], [-6.563, 8.376, 15.245], [-5.035, 5.212, 15.336], [-8.124, 11.611, 15.403], [1.93, 4.088, 15.558], [0.205, 7.281, 15.553], [-2.253, 8.26, 16.086], [-9.054, 9.31, 16.138], [-3.738, 11.47, 16.163], [-0.731, 4.972, 16.255], [0.892, 1.732, 16.397], [1.937, 6.109, 16.915], [-3.441, 3.986, 16.762], [-4.938, 7.223, 16.736], [-6.409, 10.376, 16.691], [-7.855, 13.57, 16.823], [-10.651, 10.459, 17.573], [-0.79, 2.981, 17.599], [-2.366, 6.252, 17.459], [-3.906, 9.451, 17.455], [-5.379, 12.671, 17.486], [0.273, 5.399, 18.527], [-1.282, 8.682, 18.389], [-6.582, 6.514, 18.4], [-8.038, 9.696, 18.408], [-9.522, 12.921, 18.562], [2.924, 4.405, 19.161], [1.297, 7.743, 19.162], [-4.075, 5.589, 19.058], [-5.579, 8.786, 19.106], [-7.023, 11.955, 19.133], [0.236, 3.366, 19.88], [-1.398, 6.688, 19.768], [-2.95, 9.891, 19.757], [-4.407, 13.093, 19.803], [-9.657, 10.853, 19.859], [-0.806, 1.089, 20.453], [-2.431, 4.392, 20.452], [-3.894, 7.585, 20.437], [-5.417, 10.765, 20.528], [-6.875, 13.969, 20.536], [1.926, 4.036, 21.466], [0.254, 7.404, 21.427], [-5.06, 5.162, 21.32], [-6.528, 8.361, 21.443], [-8.002, 11.525, 21.459], [0.878, 1.708, 22.149], [-0.78, 5.048, 22.085], [-2.233, 8.295, 22.091], [-3.783, 11.499, 22.15], [-9.012, 9.245, 22.2], [1.905, 6.165, 22.648], [-3.481, 4.105, 22.764], [-4.831, 7.1, 22.667], [-6.407, 10.344, 22.833], [-7.862, 13.505, 22.771]]}, "structure_relaxed_in_r2scan": {"lattice_angstrom": [[3.81, 5.388, 0.0], [-11.43, 10.776, 0.0], [1.608, -5.479, 39.422]], "species": ["Si", "Si", "Si", "Si", "Si", "Si", "Si", "Si", "Si", "Si", "Pt", "Pt", "Pt", "Pt", "Pt", "Pt", "Pt", "Pt", "Pt", "Pt", "Si", "Si", "Si", "Pt", "Zn", "Zn", "Zn", "S", "S", "Zn", "Zn", "S", "S", "S", "S", "S", "Zn", "S", "Zn", "S", "S", "Zn", "Zn", "Zn", "Zn", "Zn", "Zn", "Zn", "Zn", "S", "S", "S", "S", "S", "S", "S", "S", "S", "S", "Zn", "Zn", "Zn", "Zn", "Zn", "S", "S", "S", "S", "S", "Zn", "Zn", "Zn", "Zn", "Zn", "S", "S", "S", "S", "S", "Zn", "Zn", "Zn", "Zn", "Zn", "S", "S", "S", "S", "S", "Zn", "Zn", "Zn", "Zn", "Zn", "S", "S", "S", "S", "S", "Zn", "Zn", "Zn", "Zn", "Zn", "S", "S", "S", "S", "S", "Zn", "Zn", "Zn", "Zn", "Zn", "S", "S", "S", "S", "S", "Zn", "Zn", "Zn", "Zn", "Zn", "S", "S", "S", "S", "Zn", "S", "Zn", "Zn", "Zn", "Zn", "Zn", "Zn", "Zn", "S", "Zn", "S", "Zn", "S", "S", "S", "S", "Zn", "S", "S", "S", "Zn", "Zn", "S", "Zn", "Zn", "Si", "Pt", "Pt", "Pt", "Pt", "Pt", "Pt", "Pt", "Pt", "Pt", "Pt", "Si", "Si", "Si", "Si", "Si", "Si", "Si", "Si", "Si", "Si", "Pt", "Pt", "Pt", "Pt", "Pt", "Pt", "Pt", "Pt", "Pt", "Pt", "Si", "Si", "Si", "Si", "Si", "Si", "Si", "Si", "Si", "Si", "Pt", "Pt", "Pt", "Pt", "Pt", "Pt", "Pt", "Pt", "Pt", "Pt", "Si", "Si", "Si", "Si", "Si", "Si", "Si", "Si", "Si", "Si", "Pt", "Pt", "Pt", "Pt", "Pt", "Pt", "Pt", "Pt", "Pt", "Pt"], "cartesian_positions_angstrom": [[-2.493, 8.445, -16.066], [-4.048, 11.806, -15.97], [0.468, 2.006, -15.853], [-9.206, 9.62, -15.857], [-0.721, 5.228, -15.865], [-4.961, 5.431, -15.059], [-7.97, 11.979, -14.958], [-6.541, 8.859, -14.842], [0.367, 7.586, -14.876], [1.994, 4.327, -14.69], [-2.574, 4.549, -14.632], [-7.06, 14.162, -14.431], [-4.254, 7.916, -14.473], [-1.134, 1.309, -14.162], [-5.638, 11.339, -14.207], [-1.528, 8.737, -13.904], [-6.7, 6.594, -13.864], [-9.758, 12.866, -13.767], [-8.24, 10.074, -13.705], [0.083, 5.58, -13.64], [-2.194, 6.499, -13.234], [-3.956, 9.93, -13.198], [-10.837, 10.732, -13.067], [-4.325, 5.748, -12.697], [-5.64, 13.04, -12.138], [-1.68, 2.57, -11.913], [-5.683, 7.69, -11.524], [0.084, 4.171, -11.545], [-7.631, 9.082, -11.49], [-9.392, 13.732, -11.314], [-1.812, 8.086, -11.247], [-7.406, 14.966, -11.229], [-3.703, 4.013, -11.215], [-3.886, 9.29, -11.12], [-5.805, 12.094, -9.747], [1.945, 6.858, -9.677], [-7.613, 10.626, -9.679], [-9.41, 12.194, -9.572], [0.102, 5.424, -9.559], [-5.73, 6.662, -9.41], [-1.858, 6.708, -9.418], [-11.39, 10.979, -9.401], [-3.905, 10.863, -9.387], [-3.783, 5.39, -9.359], [-5.752, 13.423, -7.783], [-1.863, 2.708, -7.685], [-9.46, 13.502, -7.625], [-5.747, 8.094, -7.587], [-1.899, 8.109, -7.554], [-7.659, 9.406, -7.675], [0.052, 4.058, -7.66], [-7.583, 14.876, -7.616], [-3.832, 9.42, -7.563], [-3.784, 4.017, -7.516], [-5.739, 12.144, -5.778], [-1.89, 6.722, -5.69], [-5.728, 6.733, -5.694], [-9.504, 12.14, -5.729], [1.928, 6.752, -5.749], [-7.622, 10.755, -5.749], [-3.81, 5.414, -5.67], [-3.84, 10.798, -5.689], [0.021, 0.018, -5.692], [0.031, 5.384, -5.728], [-7.62, 9.429, -3.81], [-3.81, 4.041, -3.81], [-3.81, 9.429, -3.81], [-7.62, 14.817, -3.81], [0.0, 4.041, -3.81], [-5.715, 13.47, -3.81], [-1.905, 8.082, -3.81], [-5.715, 8.082, -3.81], [1.905, 2.694, -3.81], [-1.905, 2.694, -3.81], [-5.715, 12.123, -1.905], [-1.905, 6.735, -1.905], [-5.715, 6.735, -1.905], [-9.525, 12.123, -1.905], [1.905, 6.735, -1.905], [-7.62, 10.776, -1.905], [-3.81, 5.388, -1.905], [-3.81, 10.776, -1.905], [0.0, 0.0, -1.905], [0.0, 5.388, -1.905], [-7.62, 9.429, 0.0], [-3.81, 4.041, 0.0], [-3.81, 9.429, 0.0], [-7.62, 14.817, 0.0], [0.0, 4.041, 0.0], [-5.715, 13.47, 0.0], [-1.905, 8.082, 0.0], [-5.715, 8.082, 0.0], [1.905, 2.694, 0.0], [-1.905, 2.694, 0.0], [-5.715, 12.123, 1.905], [-1.905, 6.735, 1.905], [-5.715, 6.735, 1.905], [-9.525, 12.123, 1.905], [1.905, 6.735, 1.905], [-7.62, 10.776, 1.905], [-3.81, 5.388, 1.905], [-3.81, 10.776, 1.905], [0.0, 0.0, 1.905], [0.0, 5.388, 1.905], [-7.62, 9.429, 3.81], [-3.81, 4.041, 3.81], [-3.81, 9.429, 3.81], [-7.62, 14.817, 3.81], [0.0, 4.041, 3.81], [-5.715, 13.47, 3.81], [-1.905, 8.082, 3.81], [-5.715, 8.082, 3.81], [1.905, 2.694, 3.81], [-1.905, 2.694, 3.81], [-5.697, 12.142, 5.744], [-1.911, 6.746, 5.713], [-5.736, 6.752, 5.766], [-9.509, 12.112, 5.746], [1.93, 6.723, 5.673], [-7.595, 10.769, 5.749], [-3.83, 5.414, 5.696], [-3.821, 10.766, 5.737], [0.029, -0.022, 5.719], [0.008, 5.429, 5.645], [0.055, 4.028, 7.478], [-7.599, 14.757, 7.588], [-3.81, 4.036, 7.575], [-3.85, 9.402, 7.653], [-1.872, 2.749, 7.507], [-7.578, 9.49, 7.72], [-1.928, 8.11, 7.617], [-5.645, 13.478, 7.68], [-5.757, 8.049, 7.743], [-9.497, 13.4, 7.726], [0.008, 5.561, 9.185], [-7.594, 16.095, 9.476], [-3.829, 5.378, 9.47], [1.982, 6.755, 9.377], [-3.815, 10.695, 9.579], [-1.929, 6.739, 9.492], [-7.494, 10.874, 9.641], [-5.572, 12.222, 9.642], [-9.531, 12.053, 9.667], [-5.74, 6.669, 9.68], [0.144, 4.101, 10.943], [-1.794, 2.906, 11.068], [-7.685, 14.568, 11.208], [-3.8, 3.966, 11.35], [-3.607, 9.331, 11.552], [-5.518, 13.691, 11.578], [-1.799, 7.766, 11.628], [-7.417, 9.839, 11.738], [-9.515, 12.962, 11.951], [-6.142, 6.561, 12.088], [0.355, 5.224, 12.791], [-5.439, 8.764, 13.15], [-7.212, 11.887, 13.27], [-3.938, 5.504, 13.256], [2.842, 4.508, 13.368], [1.368, 7.4, 13.426], [-1.371, 6.545, 13.854], [-3.013, 10.179, 13.839], [-4.573, 12.959, 13.892], [-9.897, 11.163, 13.966], [0.171, 3.253, 14.141], [-6.751, 14.034, 14.294], [-2.174, 4.233, 14.382], [-5.353, 10.816, 14.402], [-3.745, 7.58, 14.326], [-0.708, 1.037, 14.629], [-6.535, 8.367, 15.232], [-5.038, 5.263, 15.311], [-8.127, 11.66, 15.416], [1.909, 4.086, 15.525], [0.153, 7.325, 15.523], [-2.274, 8.273, 16.101], [-9.108, 9.321, 16.13], [-3.743, 11.491, 16.205], [-0.773, 4.988, 16.267], [0.83, 1.753, 16.407], [1.878, 6.125, 16.867], [-3.49, 4.007, 16.754], [-4.931, 7.229, 16.741], [-6.44, 10.377, 16.681], [-7.917, 13.587, 16.845], [-10.686, 10.474, 17.55], [-0.831, 3.001, 17.591], [-2.404, 6.271, 17.443], [-3.9, 9.478, 17.466], [-5.409, 12.695, 17.458], [0.262, 5.405, 18.523], [-1.281, 8.705, 18.409], [-6.562, 6.531, 18.406], [-8.053, 9.694, 18.39], [-9.548, 12.928, 18.551], [2.894, 4.447, 19.174], [1.265, 7.756, 19.143], [-4.073, 5.619, 19.08], [-5.549, 8.814, 19.117], [-7.013, 11.974, 19.125], [0.214, 3.371, 19.871], [-1.414, 6.702, 19.78], [-2.922, 9.93, 19.784], [-4.376, 13.1, 19.788], [-9.652, 10.856, 19.821], [-0.827, 1.114, 20.459], [-2.425, 4.394, 20.447], [-3.883, 7.611, 20.456], [-5.411, 10.792, 20.522], [-6.912, 13.978, 20.51], [1.881, 4.064, 21.472], [0.234, 7.401, 21.417], [-5.038, 5.193, 21.375], [-6.556, 8.399, 21.465], [-8.046, 11.539, 21.447], [0.861, 1.706, 22.147], [-0.793, 5.031, 22.109], [-2.24, 8.324, 22.112], [-3.821, 11.527, 22.2], [-9.068, 9.232, 22.158], [1.873, 6.175, 22.641], [-3.454, 4.046, 22.753], [-4.842, 7.162, 22.675], [-6.482, 10.376, 22.81], [-7.897, 13.516, 22.742]]}}], "notes_on_the_results": {"notes": ["the chemical potentials given are in the middle of the range that the two crystals allow; the search could add or remove atoms at those, as if from a reservoir, and the interface energy includes what that gained; had the two crystals been their only source, with pure elements left over, the same cells would give about 1.2 J/m², or less if those elements reacted in turn", "the calculated gap is 0.2 to 0.4 eV narrower than the measured one"]}, "run_times": ["structure search with the learned potential PET-MAD, 6 runs (92 to 253 atoms): 516 to 1,264 s each on 16 vCPUs (AMD EPYC).", "r²SCAN relaxation in our DFT code, 2 runs (92 to 225 atoms): 366 to 868 s each on 16 vCPUs (Intel Xeon).", "r²SCAN single point in our DFT code (92 atoms): 193 s on 16 vCPUs (AMD EPYC).", "r²SCAN single point in our DFT code (225 atoms): 133 s on 60 vCPUs (AMD EPYC)."]}